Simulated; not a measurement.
{"formula": "BaSr2AgCl8", "space_group": "P-1", "property": "refractive index and optical absorption", "method": {"name": "r²SCAN+rVV10 by independent particles, moved to HSE06's gap, without excitons, local fields, phonons or spin–orbit coupling", "program": "dft", "known_error": "We have no test on magnets, and in our tests on 54 other crystals with direct gaps over 1.2 eV, it missed the refractive index measured below the gap by 3% on average."}, "notes": ["The onsets share the error of HSE06's gap. We have no test on such magnets, and in our tests on 44 magnetic insulators of 3d metals HSE06 missed the measured gap by 0.7 eV on average.", "The remaining notes are on the crystal's structure and ground state.", "Without a U, the gap in r²SCAN+rVV10 of a compound with moments on an open d shell can be several times too narrow.", "r²SCAN+rVV10 can choose the wrong magnetic order, or give one to a crystal that really has none."], "caution": "Some of these results are doubtful; see the notes after them.", "structure": {"cell": {"a": 4.971, "b": 7.015, "c": 9.894, "alpha": 82.7, "beta": 88.28, "gamma": 82.88}, "sites": [["Ag", "1a", 0, 0, 0], ["Ba", "1b", 0, 0, 0.5], ["Sr", "2i", 0.4957, 0.5284, 0.241], ["Cl", "2i", 0.0302, 0.3159, 0.2536], ["Cl", "2i", 0.0439, 0.1863, 0.777], ["Cl", "2i", 0.425, 0.77, 0.9734], ["Cl", "2i", 0.4764, 0.2636, 0.5161]], "relaxed_in": "r²SCAN+rVV10", "starting_structure": "a calculated one from the Alexandria database"}, "values": {"refractive_index_at_long_wavelengths": 1.86, "electronic_permittivity": 3.46, "refractive_index_at_589_nm": 2.09, "refractive_index_at_589_nm_by_polarisation": {"at 48° from b": 1.76, "at 36° from c": 2.12, "at 46° from b": 2.34}, "birefringence_at_long_wavelengths": 0.234, "birefringence_at_589_nm": 0.577, "abbe_number": null, "onset_of_direct_absorption_at_1_per_μm_eV": 1.62, "onset_above_band_gap_eV": 0.02, "onset_of_direct_absorption_at_10_per_μm_eV": 2.33, "direct_absorption_at_589_nm_per_μm": 0, "efficiency_of_an_ideal_solar_cell_0.5_μm_thick_by_direct_absorption_percent": 15.1}, "ground_state": {"method": "r²SCAN+rVV10", "program": "dft", "energy_above_hull_meV_per_atom": 61, "magnetic_order": "antiferromagnetic", "kind_of_order_is_decided_in_this_method": false}, "notes_on_the_results": {"notes": ["Every transition is moved up by 0.92 eV, which makes the least direct gap 1.62 eV, as in HSE06. The band gap in HSE06 is 1.60 eV, and without phonons nothing is absorbed between the two.", "The transition across r²SCAN+rVV10's least direct gap is forbidden or nearly so: its Kane energy 2|p|²/m is under 0.01 eV. No transition at that point up to 3.0 eV higher has a mean Kane energy of 1 eV.", "Some polarisation reaches 1 per μm at 1.62 eV, but from 1.70 to 2.17 eV none does, and only at 2.31 eV do they all. The first polarisation lies at 32° from a and the last at 44° from c, 83° apart. In between, the strongest absorption falls back to 0.00 per μm, at 1.83 eV.", "Up to 9 eV, the mean ε₂, smoothed by 0.1 eV, has peaks of 1.9 at 2.6 eV and 0.88 at 4.4 eV.", "The mean index rises by 0.2185 from 656 to 486 nm, for an Abbe number of 5.0, which doesn't count, since the crystal absorbs at or near those wavelengths.", "Sunlight (AM1.5G) offers 25.6 mA/cm² above the band gap of 1.60 eV, of which a film 500 nm thick on a mirror, with no reflection at its front, absorbs 12.9. With only the radiative loss of a perfect absorber with that gap, a film's efficiency would be 15.1%. That is as uncertain as the absorption near the edge.", "The shift exceeds the gap that it corrects, so the strength of the absorption near the edge is uncertain. Where that absorption is strong, the index is uncertain too, even at long wavelengths. In a magnet one shift for all transitions is crude, and those within an ion's own shell, which colour many such crystals, are missing.", "A weaker band lies below the main absorption, and the onset at 1 per μm may be either's.", "The remaining notes are on the crystal's structure and ground state.", "The magnetic order is undecided, since the lowest states are too close to rank with confidence.", "The gap depends on the order: in r²SCAN+rVV10 and on the same k-points, another state, with a net moment of 1.0 μB per formula unit, has a gap that is 0.08 eV narrower."]}, "run_times": {"this_property": ["HSE06 single point with band energies (24 atoms, 18 k-points, bands at 7 k-points, spin-polarised): 69 s on 32 vCPUs (Intel Xeon).", "r²SCAN+rVV10 single point with independent-particle optics (24 atoms, 64 k-points, 255 bands, k·p interpolation between the k-points, spin-polarised): 3.2 min on 16 vCPUs (Intel Xeon).", "r²SCAN+rVV10 single point with independent-particle optics (24 atoms, 64 k-points, 1 k-point for the optics, 67 empty bands, spin-polarised): 90 s on 16 vCPUs (Intel Xeon).", "Together these used 1.9 vCPU-hours."]}}